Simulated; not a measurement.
{"formula": "FeSc(AsO4)2", "space_group": "I-4m2", "property": "Bader charges", "method": {"name": "r²SCAN+U (U = 2.5 eV on Fe), with Bader's analysis of the density", "program": "our DFT code", "known_error": "In our tests on over 100 crystals, our DFT code's and VASP's mean charges of an element differed by 0.01 e in the median, and by about 0.3 e at most, in perchlorates, where our DFT code's match a calculation with all the electrons."}, "notes": ["A Bader charge is not an oxidation state: in a salt it's usually smaller, and in an alloy it also counts how the atoms share the space.", "Our own script averages the atoms' charges, and gives any maximum of the density on a bond between two like atoms of a non-metal or metalloid to those atoms.", "The remaining notes are on the crystal's structure and ground state.", "In our tests on oxides, the gap in r²SCAN with a U missed measured ones by 0.5 eV on average, and was about as often too wide as too narrow.", "r²SCAN+U can choose the wrong magnetic order, or give one to a crystal that really has none."], "values": {"mean_charges_e": {"Fe": 2.05, "Sc": 2.19, "As": 2.83, "O": -1.24}, "mean_basin_volumes_Å3": {"Fe": 7.7, "Sc": 8.1, "As": 7.6, "O": 12.9}}, "structure": {"cell": {"a": 6.626, "c": 6.107}, "sites": [["Fe", "2a", 0, 0, 0], ["Sc", "2c", 0, 0.5, 0.25], ["As", "2b", 0, 0, 0.5], ["As", "2d", 0, 0.5, 0.75], ["O", "8i", 0.1871, 0, 0.6855], ["O", "8i", 0.3095, 0, 0.0656]], "relaxed_in": "r²SCAN+U (U = 2.5 eV on Fe)", "starting_structure": "a calculated one from the Alexandria database"}, "ground_state": {"method": "r²SCAN+U", "program": "our DFT code", "energy_above_hull_meV_per_atom": 54, "magnetic_order": "antiferromagnetic"}, "run_times": {"this_property": ["Our DFT code, r²SCAN+U single point with Bader charges (24 atoms, 128 k-points, spin-polarised): 46 s on 16 vCPUs (AMD EPYC)."]}}